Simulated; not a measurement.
{"fragment": "CH2C(O)CHC(CH2)O", "formula": "C5H5O2", "covered_by": "I*, 3 in the cell, or 3.0 a nm²", "face": "Rh(111)", "about": "Part of a network of reactions for the thermal atomic layer deposition of Rh on itself. The slab was cut from the crystal at rev-vdW-DF2's lattice (a = 3.811 Å), and is 6.6 Å thick, with its lowest 50% of atoms held. In rev-vdW-DF2's tests of this slab with Cl, CO and an adatom, a finer k-mesh than the energies' moved an energy of adsorption by up to 0.01 eV (0.6%), a wider cell (where the site was the same) by 0.04 eV (2.1%), and more held layers by 0.06 eV (3.0%), where the percentages are of those energies' mean size. The clean slab has no moment in rev-vdW-DF2, but r²SCAN+rVV10 has a magnetic state that is 3 meV an atom lower, which isn't used.", "method": "Plane-wave PAW DFT in our DFT code. rev-vdW-DF2 made the structures and vibrations, from starts that learned potentials proposed, and r²SCAN+rVV10, optB88-vdW and RPBE are single points on those structures. optB88-vdW is close kin to rev-vdW-DF2, so their agreement shows little. RPBE has no dispersion, so it binds large fragments too weakly, to the slab and to each other. A star marks what is adsorbed. Energies are electronic, with no zero-point energy unless they say so. PET-MAD ran with D3 dispersion. The slab is Rh64, with its lowest 32 atoms held, in a cell of 1.01 nm² by 22.5 Å, with a dipole correction. Its k-mesh is 2×2 shifted for structures and 3×3 shifted for energies, which are extrapolated from a Gaussian smearing of 0.2 eV. Each energy had a search for lower electronic states. rev-vdW-DF2's also tested for a magnet, and the other methods have spin only where it found one. In a bond or a structure the slab's atoms are marked (s) and the layer's (l), and z is from the slab's highest atom under the layer alone. Atoms count as bonded within 1.22 times the sum of their covalent radii plus 0.1 Å, and hollows of different stacking aren't told apart. Wavenumbers are with the slab held still, so by the reduced mass the stretch of a bond to one of its atoms is too low, by up to about half where that atom is much the lighter. The layer is held still too, so the stretch of a heavy atom's bond to one of its light atoms can be several times too low. The layer's copies are spectators, and whatever the equation names is added to them. Every structure has that same count, which stay whole on the slab but are arranged anew, and its energy is taken against the layer alone, as its own search arranged it, which needn't be the lowest way. What is added can squeeze the spectators into the rest of a small cell, which can cost more than on a wide face at this coverage. Only a metal atom that is added, bare or in a complex, may bond to spectators, and not if one of its ligands is their like. Any other bond to one counts as another species, and so as another step. Whether such a layer would form, or last at a process's temperature, isn't tested here.", "the_layer_alone_in_rev-vdW-DF2": {"copies_by_their_bonds": {"I to 3 Rh": 3}}, "known_errors": ["Against 9 binding energies of H, O and small molecules on Ru, Rh and Ir, derived from measurements, the mean absolute error was 0.33 eV (29% of the mean size) in rev-vdW-DF2, 0.49 (43%) in r²SCAN+rVV10, 0.33 (29%) in optB88-vdW and 0.29 (25%) in RPBE. In rev-vdW-DF2, all of them were too strong. RPBE's error is mostly that of NH₃ and two alkanes, which it binds too weakly or not at all. In rev-vdW-DF2, 7 differences between them of over 0.2 eV (0.61 on average) were 25% off, and 100% had the right sign. So rev-vdW-DF2 missed our pass mark (0.2 eV and 25%, with differences under 50% off and 85% right in sign). Trends between faces are barely tested. No measured case had a halogen, a precursor or a large ligand, or was on Mo or a compound.", "That check is of clean faces. Among spectators only two values were checked, water's binding among O on Ru and CO's barrier to burning among O on Rh (with 0.44 of a layer, against the measured 0.5), and the mean absolute error was 0.18 eV (20% of the mean size) in rev-vdW-DF2, 0.33 (37%) in r²SCAN+rVV10, 0.18 (21%) in optB88-vdW and 0.27 (30%) in RPBE. These are too few for a pass.", "A lower arrangement may exist. A fragment that is no step's reactant has seldom had such a start.", "Of 161 random states and tops on covered faces, a search twice as long from another seed found one lower by over 0.1 eV for 29 (18%), by 1.12 eV at most, and only a higher one for 25. It found one for 1 of the 2 that had none.", "In 14 random cases with no spin in the narrower cells, VASP's r²SCAN+rVV10 gave the saddles' heights over their two ends within 0.008 eV of this program's on average (1.0% of their mean size), and 0.04 eV at worst."], "search": "The learned potential PET-MAD relaxed 72 starts, and then 32 changes to the lowest. Some were set aside, as it bonded to a spectator (8 starts); it broke up (4 starts). Another learned potential relaxed the lowest again. DFT relaxed 5 of the proposed structures.", "reaction": "5 CH4(g) + 2 H2O(g) → CH2C(O)CHC(CH2)O* + 9.5 H2(g)", "its_energy_eV": {"covered": {"rev-vdW-DF2": 4.76, "r²SCAN+rVV10": 5.06, "optB88-vdW": 4.65, "RPBE": 7.75, "range": "3.10 eV, 56% of their mean size (0.41 eV without RPBE)", "signs": "agree"}, "clean": {"rev-vdW-DF2": 4.47, "r²SCAN+rVV10": 4.77, "optB88-vdW": 4.39, "RPBE": 7.13}}, "rise_from_the_clean_face_eV": {"rev-vdW-DF2": 0.28, "r²SCAN+rVV10": 0.3, "optB88-vdW": 0.26, "RPBE": 0.62, "range": "0.36 eV, 99% of their mean size (0.04 eV without RPBE)", "signs": "agree"}, "in_rev-vdW-DF2": {"bonded": "C to 1 Rh (×4); O to 1 Rh (×2)", "bonded_on_the_clean_face": "C to 1 Rh (×3); O to 1 Rh (×2)", "bonds_to_the_slab_Å": {"C1–Rh(s)": [2.14], "O5–Rh(s)": [2.08], "C6–Rh(s)": [2.12], "C8–Rh(s)": [2.54], "C9–Rh(s)": [2.14], "O12–Rh(s)": [2.08]}, "own_bonds_Å": {"C1–C4": 1.45, "C4–O5": 1.31, "C4–C6": 1.46, "C6–C8": 1.47, "C8–C9": 1.44, "C8–O12": 1.32}, "bader_charge_e": -0.88, "bader_charges_e": {"C1": -0.11, "C4": 0.68, "O5": -1.05, "C6": -0.11, "C8": 0.65, "C9": -0.12, "O12": -1.04}, "work_function_eV": {"the_layer_alone": 4.59, "with_it": 4.56}, "wavenumbers_cm-1": "114 129 152 260 300 309 358 374 382 407 424 496 585 614 650 712 746 808 866 928 933 942 980 993 1146 1249 1283 1325 1369 1401 1408 2988 3022 3042 3087 3113", "to_the_nearest_spectators_Å": ["H2–I(l) 2.68", "H7–I(l) 3.20", "H10–I(l) 3.45"], "structure_Å": "C1 0.00 0.00 2.17; H2 -0.89 -0.40 2.67; H3 0.24 1.03 2.48; C4 1.13 -0.91 2.11; O5 0.94 -2.20 2.08; C6 2.47 -0.33 2.09; H7 2.57 0.69 2.48; C8 3.73 -1.07 2.11; C9 3.82 -2.51 2.19; H10 2.94 -3.04 2.57; H11 4.79 -2.89 2.52; O12 4.82 -0.34 2.09; Rh(s) -0.31 -0.13 0.07; Rh(s) 1.00 -2.52 0.03; Rh(s) 2.37 -0.16 -0.02; Rh(s) 3.74 -2.55 0.05; Rh(s) 5.05 -0.18 0.02; I(l) -3.10 -1.82 2.15; I(l) 3.67 3.67 2.15; I(l) 2.41 -6.42 2.17"}, "run_times": ["a search for a fragment's layers with the learned potential PET-MAD (74 atoms): 710 s on 16 vCPUs (AMD EPYC).", "anneals by molecular dynamics, and relaxations with a learned potential, and not DFT (67 atoms): 91 s on one shared H100.", "relaxations with a learned potential, and not DFT, 2 runs (67 to 79 atoms): 1 to 2 s each on one shared H100.", "rev-vdW-DF2 relaxation of a slab in our DFT code, 9 runs (67 to 79 atoms): 32 to 170 s each on 16 vCPUs (AMD EPYC, Intel Xeon).", "rev-vdW-DF2 single point on a slab in our DFT code, with a search for lower electronic states, 4 runs (67 to 79 atoms): 73 to 293 s each on 16 vCPUs (AMD EPYC, Intel Xeon).", "a search for a fragment's poses with the learned potential PET-MAD (76 atoms): 205 s on 16 vCPUs (AMD EPYC).", "a search for a fragment's poses among spectators with the learned potential PET-MAD (79 atoms): 353 s on 16 vCPUs (AMD EPYC).", "r²SCAN+rVV10 single point on a slab in our DFT code, with a search for lower electronic states, 2 runs (67 to 79 atoms): 119 to 143 s each on 16 vCPUs (AMD EPYC).", "optB88-vdW single point on a slab in our DFT code, with a search for lower electronic states, 2 runs (67 to 79 atoms): 34 to 64 s each on 16 vCPUs (AMD EPYC).", "RPBE single point on a slab in our DFT code, with a search for lower electronic states, 2 runs (67 to 79 atoms): 30 to 44 s each on 16 vCPUs (AMD EPYC).", "rev-vdW-DF2 force constants of an adsorbate by finite differences in our DFT code, 2 runs (79 atoms): 516 to 1,125 s each on 16 vCPUs (AMD EPYC, Intel Xeon)."]}